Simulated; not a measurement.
{"series": "The resistance of the (113)[1-10] symmetric tilt boundary in C11b conductors", "what_changes": "the conductor, and with it any crystal structure and the boundary's lowest form, such as which element lies on its plane", "about": "These values are gathered from the members' own records, and the series may have further members that aren't given here. A pair of members is compared in the methods that have both. The methods disagree on it if two put it in opposite orders, each by more than any stated margin, and it's otherwise too close to tell if one is within that margin. Signs are counted likewise. A percentage is null where the mean size is within the margin. Agreement between methods doesn't show that they're right.", "quantities": [{"quantity": "the specific resistance at 300 K, in fΩ m²", "methods_and_checks": [{"for": ["MoSi2 (C11b)"], "about": "Landauer transmission from plane-wave DFT, in r²SCAN, PBEsol and LAK (the meta-GGA of Lebeda, Aschebrock and Kümmel), across one flat, ordered boundary that r²SCAN relaxed from potentials' proposals. The resistance leaves out the perfect crystals' ballistic one. We found no usable measurement of the resistance of a boundary or fault in such a compound. On elemental metals' clean boundaries this method missed its lab check, as in earlier studies, since real polycrystals resisted up to several times as much."}, {"for": ["WSi2 (C11b)"], "about": "Landauer transmission from plane-wave DFT, in r²SCAN, PBEsol, LAK (the meta-GGA of Lebeda, Aschebrock and Kümmel) and PBEsol+SOC (with spin–orbit coupling), across one flat, ordered boundary that r²SCAN relaxed from potentials' proposals. The resistance leaves out the perfect crystals' ballistic one. We found no usable measurement of the resistance of a boundary or fault in such a compound. On elemental metals' clean boundaries this method missed its lab check, as in earlier studies, since real polycrystals resisted up to several times as much."}], "members": [{"member": "MoSi2 (C11b)", "note": "In r²SCAN, PBEsol and LAK: a crystal has few channels. In r²SCAN, PBEsol and LAK: the program warned of short lead. In the transmission's longer slab r²SCAN leaves a force of 0.19 eV/Å on a relaxed atom.", "r²SCAN": 20.4, "PBEsol": 17.8, "LAK": 22.7}, {"member": "WSi2 (C11b)", "note": "In r²SCAN, PBEsol, LAK and PBEsol+SOC: a crystal has few channels. In the transmission's longer slab r²SCAN leaves a force of 0.22 eV/Å on a relaxed atom.", "r²SCAN": 23.3, "PBEsol": 20.6, "LAK": 24.6, "PBEsol+SOC": 18.4}], "agreement": {"margin": 0.02, "all methods": {"on_each_member's_sign": {"agree": 2, "disagree": 0}, "on_each_pair's_order": {"agree": 1, "disagree": 0}}, "PBEsol against r²SCAN": {"on_each_member's_sign": {"agree": 2, "disagree": 0}, "on_each_pair's_order": {"agree": 1, "disagree": 0}, "mean_difference": -2.65, "mean_absolute_difference_as_percent_of_the_mean_size": 12.1, "mean_absolute_difference_in_changes_between_members_as_percent_of_their_mean_size": 3.4}, "LAK against r²SCAN": {"on_each_member's_sign": {"agree": 2, "disagree": 0}, "on_each_pair's_order": {"agree": 1, "disagree": 0}, "mean_difference": 1.8, "mean_absolute_difference_as_percent_of_the_mean_size": 8.2, "mean_absolute_difference_in_changes_between_members_as_percent_of_their_mean_size": 34.5}}}]}